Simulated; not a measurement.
{"material": "amorphous Si₄₁B₂₉Ca₁₆Y₁₄ oxide", "nominal_atomic_percent": {"B": 11.05, "Ca": 6.1, "O": 61.9, "Si": 15.62, "Y": 5.33}, "how_its_cells_were_made": "The learned potential PET-MAD-S 1.6 cooled 6 melts of about 98 atoms (starting temperature 3900 to 4500 K) at 110 to 120 K/ps, with its pressure corrected to DFT's, to 45% of their starting temperature, and then to 300 K in a few ps. VASP, in r²SCAN+rVV10 without spin, then relaxed each glass's atoms and volume at 0 K. Springs kept the hot anions from pairing. So fast a quench leaves more disorder than a real glass has, and the composition may really crystallise or unmix.", "cell": "Number 3 of 6. One cell's values scatter about the glass's.", "atoms_in_the_cell": {"B": 11, "Ca": 6, "O": 60, "Si": 15, "Y": 5}, "structure": {"method": "A learned potential's quench, last relaxed in r²SCAN+rVV10 by our DFT code.", "cubic_cell_side_angstrom": 10.946, "positions_angstrom": {"B": [[9.32, 1.46, 10.9], [1.53, 3.46, 3.02], [7.77, 3.32, 4.88], [2.16, 10.54, 10.55], [7.73, 4.61, 6.88], [0.76, 1.96, 5.07], [0.69, 2.83, 7.48], [3.63, 4.33, 1.8], [1.93, 8.23, 9.59], [5.74, 3.24, 2.41], [5.08, 2.32, 7.18]], "Ca": [[4.1, 7.35, 0.89], [7.41, 9.56, 9.91], [7.51, 2.02, 8.52], [10.75, 10.85, 8.77], [10.28, 5.59, 4.23], [9.74, 4.31, 9.62]], "O": [[3.04, 3.79, 2.91], [10.45, 6.25, 10.82], [1.09, 9.17, 4.73], [1.45, 3.02, 4.5], [8.43, 7.3, 4.12], [2.54, 4.61, 9.07], [10.54, 6.58, 6.31], [8.43, 10.75, 8.14], [3.4, 10.25, 0.09], [10.46, 7.4, 2.62], [3.34, 10.1, 3.98], [8.08, 0.85, 0.2], [2.83, 5.56, 6.19], [2.97, 7.78, 8.65], [2.07, 7.76, 10.91], [9.56, 8.87, 10.05], [10.17, 10.29, 6.28], [5.39, 3.1, 8.23], [5.68, 0.75, 10.76], [8.09, 8.79, 1.98], [7.94, 5.92, 6.46], [0.85, 3.24, 10.71], [6.98, 3.9, 5.92], [9.33, 6.57, 8.63], [3.12, 5.29, 1.03], [3.28, 8.04, 5.46], [1.47, 2.18, 8.42], [6.9, 3.13, 10.49], [0.21, 4.07, 7.72], [4.91, 3.84, 1.44], [5.86, 9.36, 3.47], [0.67, 7.71, 8.93], [0.77, 4.62, 2.78], [6.08, 7.01, 2.27], [4.01, 2.41, 6.39], [8.48, 4.18, 4.12], [7.8, 1.95, 4.85], [6.11, 1.34, 6.89], [5.72, 9.28, 0.9], [8.52, 8.38, 6.94], [3.38, 2.55, 10.36], [1.39, 2.29, 2.21], [4.89, 5.94, 4.87], [5.51, 8.86, 9.07], [9.62, 1.85, 9.64], [4.62, 0.37, 2.14], [5.44, 0.75, 4.51], [6.59, 2.24, 2.0], [1.68, 9.75, 9.55], [4.92, 6.42, 9.87], [10.13, 1.63, 1.03], [0.36, 2.06, 6.38], [0.43, 0.8, 4.41], [5.73, 3.73, 3.65], [7.52, 10.45, 5.65], [2.54, 7.75, 2.86], [9.71, 9.72, 3.76], [4.92, 6.95, 7.26], [8.24, 4.05, 7.96], [1.33, 0.61, 0.04]], "Si": [[6.5, 8.55, 2.22], [10.85, 10.25, 4.77], [6.72, 0.89, 5.46], [2.12, 3.15, 9.62], [9.15, 6.9, 7.02], [4.81, 10.67, 0.69], [6.78, 1.83, 0.45], [2.54, 8.69, 4.16], [4.64, 7.58, 8.75], [4.79, 10.59, 3.57], [4.0, 6.7, 5.96], [9.22, 8.3, 3.11], [0.77, 1.96, 0.81], [10.2, 7.45, 9.76], [8.61, 9.97, 6.74]], "Y": [[3.8, 3.9, 4.96], [4.79, 4.21, 9.98], [1.1, 6.46, 1.47], [1.4, 5.96, 7.73], [6.86, 5.81, 4.1]]}}, "density": {"method": "The volume that VASP's r²SCAN+rVV10 gave after the learned potential's quench.", "known_error": "It was 4% from the measured density (root mean square) in 45 oxide glasses and dense films.", "g_per_cm3": 2.77}, "thermal_conductivity": {"method": "Calculated by the harmonic theory of Allen and Feldman, in r²SCAN+rVV10 without spin, by our plane-wave PAW DFT code. That relaxed the cell's atoms again at its volume, to 0.003 eV/Å, and found its force constants by perturbation theory, at 500 eV and Γ. They were interpolated to 4×4×4 wavevectors, with the long-ranged forces of the Born charges. A mode's diffusivity sums its couplings to the others by the heat flux, and we gave that sum's delta function a Gaussian's standard deviation of 1.5 meV, which is four spacings of the lower half of the modes. The modes have Bose–Einstein statistics, and the structure is frozen at every temperature. Anharmonicity, the long free paths of sound waves, any electrons' heat and a film's interfaces are left out.", "known_error": "It usually reads low, and it failed its check on films. For about 55 bulk oxide glasses at room temperature, it gave a median 0.8 of the measured value, and 0.65 to 1.1 for eight in ten. About a quarter of those were measured as diffusivities, which we multiplied by our own heat capacities. For 19 oxide and nitride films the median was 0.8 too, but that range was 0.5 to 1.6, and it predicted the changes between one laboratory's films no better than assuming none. In–Zn and In–Ga–Zn oxides read 0.45 to 0.75, and no oxide of Hf or Zr could be checked. Other temperatures are nearly unchecked, and the cold values can be much lower still, as Si₃N₄'s was at 100 K.", "at_300_k_w_per_m_k": 0.703, "along_x_y_and_z_at_300_k_w_per_m_k": [0.745, 0.668, 0.697], "by_temperature_w_per_m_k": {"100 K": 0.384, "150 K": 0.512, "200 K": 0.598, "250 K": 0.658, "300 K": 0.703, "400 K": 0.766, "500 K": 0.806, "600 K": 0.832}}, "dielectric_response": {"method": "Perturbation theory in r²SCAN+rVV10 by our DFT code, on a shifted 2×2×2 mesh, with the ions' part from the harmonic modes at Γ. One soft mode can dominate that part in a cell.", "known_error": "These weren't themselves checked against measurements. In 356 oxide cells both constants were a median 2% above those of a method in VASP, whose static constant erred by about 25% against measured oxides. That one was 1.6 to 1.8 times too high for five of nine films with much La or Zr, and only 0.4 to 0.6 of the four highest measured constants, those of Nb₂O₅, SrTa₂O₆, LaLuO₃ and a bismuth borate.", "electronic_dielectric_constant": 2.54, "static_dielectric_constant": 6.92, "mean_born_charges_e": {"B": 2.26, "Ca": 2.34, "O": -1.74, "Si": 3.18, "Y": 3.5}}, "run_times": ["r²SCAN+rVV10 relaxation, perturbation theory with a field and Allen–Feldman sums in our DFT code (97 atoms): 425 s on 16 vCPUs (AMD EPYC)."]}